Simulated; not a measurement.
{"material": "amorphous SiO₂/largely crystalline HfO₂ with an oxide layer of 50% La and 50% Sm", "family": "dipole layers between amorphous silica and largely crystalline hafnia", "design": {"dopant": "La", "codopant": "Sm", "share": 50}, "added_cations_1e14_per_cm2": {"La": 3.63, "Sm": 3.63}, "method": "Learned potentials made this structure. NEP89 quenched the two films, and PET-MAD relaxed them, and then, with every mass set to 25 u, melted the middle of the stack at 5000 K, held it at 3200 K for 4.5 ps, cooled it to 1400 K in 9 ps and then to 100 K, and relaxed it. r²SCAN in our DFT code at 500 eV (PAW, Γ point, dipole correction) then relaxed it for up to 12 steps, towards 0.12 eV/Å. Atoms tagged 0 stayed where the potentials put them, and those tagged 2 moved as one body. The undoped stacks' and crystalline oxides' values were calculated beforehand in our DFT code, with the same PAW files. A threshold shift is the vacuum step of a blank, which is the same stack with a layer of HfO₂, less this stack's. The learned potential is poor for open 4f shells, so it melted Y in place of Sm, and only the DFT relaxation tells the two apart. There Sm is trivalent, with its 4f electrons held in the core, so their levels are left out of the gap.", "check_against_measurements": "This method missed its check: for six elements, differences between mean shifts were 0.32 V off, where 0.25 was allowed and predicting no change gives 0.44. That supports a large change's direction, and not its size. The other quantities are unchecked. No measured shift was compared for Sm.", "limits": "There is no silicon channel, gate metal or fixed charge, and the layer was put at the interface by hand. The potentials have no explicit long-range electrostatics. PET-MAD's energies favour large dipoles more than r²SCAN's do, so it probably exaggerates differences between layers. The slab's free faces can set its gap. The melt's height is fixed by an assumed volume for each oxide, which the added thickness mostly repeats.", "note": "This is one small glass. Its step scatters from glass to glass by 0.6 to 1.2 V, depending on the layer, so only the mean of many is a prediction. A state's shares are as our DFT code divides it among the atoms, and another division would give other shares.", "caution": "Some of these results are doubtful; see the notes after them.", "zero_of_the_shifts": "The blank only adds HfO₂ to HfO₂, which should shift nothing, yet its vacuum step lies 0.26 ± 0.05 V from that of the stack with no layer, for an unknown cause. So the zero of these shifts is unsure by about that much, and those from the blank were mostly more negative than the measured ones.", "threshold_shift_of_all_cells_V": {"mean": -0.546, "standard_error": 0.072, "cells": 128, "mean_from_the_stack_with_no_layer": -0.282}, "r2SCAN": {"vacuum_step_hafnia_less_silica_eV": -1.288, "slab_gap_eV": 3.916, "highest_filled_state_shares": {"Si": 0.02, "O": 0.95, "Hf": 0.0, "Sm": 0.02, "La": 0.01}, "lowest_empty_state_shares": {"Si": 0.0, "O": 0.43, "Hf": 0.56, "Sm": 0.0, "La": 0.01}, "threshold_shift_V": -0.804, "largest_force_left_eV_per_angstrom": 0.101, "dopants": {"La": {"effective_coordination_number": 5.73, "oxygen_bond_angstrom": 2.447, "share_of_its_oxygens_on_Si": 0.5, "share_of_its_oxygens_on_Hf": 0.59}, "Sm": {"effective_coordination_number": 5.34, "oxygen_bond_angstrom": 2.348, "share_of_its_oxygens_on_Si": 0.73, "share_of_its_oxygens_on_Hf": 0.45}}, "Si_O_Si_bridges": 38, "oxygens_on_one_Si": 20, "O_O_bonds": 0}, "structure_from_the_learned_potentials": {"cell_angstrom": [10.5, 10.5, 29.0], "elements": "Si O Si Si Si O O O O Si O O Si O O O O O Si O O Si O O Si Si O Si O Si O O O O Si O O Si O Si O O O Si Si O Si Si Si O Si O O O Si O O O O O O O O Si O O O O O Si O O O Hf Hf Hf Hf Hf Hf O Hf O Hf O O O O O Hf Hf O O O O Hf O O O Hf O O O O O Hf O O O O Hf Hf Hf Hf O O O O O O O O Hf O Hf O O O Hf O O O O Hf O O O O Hf O Hf O O Hf O Sm O O La O O O O La O O O O Sm O La Sm O La Sm", "tags": "11110110001110111110001100100110001001000111100100111100011001000011011112122121111121212221122221111212121121221211221111211221112211222222122211111111111111111111", "positions_angstrom": [[0.52, 2.716, 15.438], [0.102, 0.531, 18.268], [5.718, 5.21, 11.585], [2.638, 7.884, 9.164], [8.864, 7.868, 6.162], [0.657, 10.124, 11.1], [1.951, 7.809, 10.645], [5.533, 2.681, 6.499], [7.373, 4.471, 5.859], [2.384, 2.802, 8.714], [2.582, 9.236, 12.839], [9.091, 3.802, 10.063], [7.072, 7.198, 15.418], [10.433, 10.126, 8.39], [5.219, 0.07, 10.305], [9.025, 0.988, 9.804], [6.97, 8.041, 14.033], [3.196, 1.606, 9.5], [8.025, 7.517, 9.253], [9.747, 3.645, 5.21], [7.304, 3.575, 8.303], [9.928, 2.061, 5.59], [0.794, 3.575, 19.21], [6.738, 9.782, 12.047], [4.35, 5.27, 8.619], [6.373, 3.944, 7.009], [3.26, 9.393, 9.083], [0.784, 9.171, 7.378], [3.167, 4.187, 8.5], [1.443, 8.861, 11.8], [0.262, 4.957, 11.603], [6.188, 0.344, 5.48], [8.029, 0.079, 7.326], [1.421, 7.861, 8.063], [0.102, 3.661, 10.723], [2.064, 2.247, 7.251], [4.922, 0.519, 7.833], [8.994, 1.357, 13.895], [10.311, 8.581, 6.241], [8.949, 4.845, 5.992], [3.718, 6.763, 8.698], [0.318, 8.066, 12.768], [0.15, 2.232, 11.506], [8.455, 4.59, 8.816], [4.07, 0.268, 9.166], [1.906, 10.106, 6.694], [2.13, 1.106, 6.118], [10.052, 0.778, 11.157], [5.07, 1.144, 6.333], [5.334, 5.141, 7.35], [5.881, 9.101, 10.844], [5.868, 3.593, 11.889], [9.189, 7.667, 10.332], [7.676, 5.919, 9.215], [7.746, 10.481, 5.72], [3.649, 1.097, 5.534], [9.071, 6.394, 5.486], [5.114, 5.164, 10.053], [8.231, 2.719, 13.553], [9.815, 1.931, 7.219], [0.899, 1.515, 5.119], [2.235, 7.11, 14.489], [9.45, 4.824, 7.549], [9.256, 0.728, 8.158], [8.181, 7.773, 7.646], [7.981, 8.925, 5.28], [7.195, 5.813, 11.858], [9.028, 0.544, 12.415], [8.751, 1.072, 5.003], [0.654, 7.705, 14.368], [6.777, 8.494, 9.651], [1.074, 3.305, 9.476], [8.232, 0.284, 14.92], [7.091, 9.056, 23.568], [5.092, 7.373, 18.001], [8.841, 6.472, 22.469], [5.339, 1.22, 22.467], [3.623, 4.862, 19.965], [5.339, 6.469, 22.47], [4.647, 9.637, 14.663], [9.746, 3.976, 20.23], [3.209, 0.555, 18.037], [1.688, 1.968, 18.42], [3.145, 8.222, 17.34], [1.838, 10.35, 23.938], [8.413, 4.274, 18.662], [0.094, 5.063, 21.99], [2.007, 6.122, 20.256], [0.09, 9.058, 23.569], [1.839, 6.47, 22.474], [0.087, 10.312, 21.985], [2.112, 8.865, 19.898], [5.622, 3.879, 19.498], [3.588, 10.307, 21.983], [0.09, 3.806, 23.571], [7.091, 2.333, 22.179], [1.838, 2.656, 23.994], [5.144, 6.244, 20.359], [7.025, 5.569, 19.664], [3.308, 3.328, 18.569], [8.884, 5.927, 20.447], [8.841, 7.907, 23.996], [9.797, 3.377, 16.235], [5.339, 10.348, 23.94], [7.047, 9.386, 19.888], [0.091, 7.588, 22.179], [1.836, 0.989, 20.303], [5.642, 7.58, 16.118], [8.838, 10.349, 23.944], [3.679, 10.308, 19.829], [8.841, 1.22, 22.468], [3.59, 9.056, 23.567], [0.295, 9.815, 19.861], [1.84, 7.91, 23.997], [5.454, 0.809, 20.282], [8.948, 9.281, 20.304], [7.092, 10.306, 21.983], [3.589, 7.582, 22.182], [4.981, 8.906, 19.338], [7.019, 7.54, 19.054], [1.623, 1.931, 16.368], [6.45, 10.1, 14.026], [0.09, 2.34, 22.176], [4.874, 4.097, 17.426], [6.184, 5.606, 17.737], [7.091, 7.583, 22.18], [8.837, 5.098, 23.94], [1.801, 7.27, 18.536], [6.091, 2.81, 16.663], [10.21, 6.418, 14.605], [5.34, 2.656, 23.993], [3.586, 5.055, 21.987], [2.183, 5.385, 15.545], [8.323, 7.67, 16.369], [7.088, 5.057, 21.985], [3.589, 2.333, 22.18], [5.338, 5.098, 23.943], [3.589, 3.805, 23.57], [8.842, 2.657, 23.996], [1.837, 1.222, 22.465], [8.858, 2.178, 20.398], [5.34, 7.907, 23.994], [7.09, 3.804, 23.568], [1.84, 5.099, 23.95], [4.221, 7.745, 13.362], [7.529, 10.326, 18.214], [1.334, 3.895, 14.671], [6.168, 3.711, 14.289], [4.022, 4.682, 15.69], [5.938, 1.418, 13.462], [0.537, 8.97, 15.374], [0.01, 1.528, 14.431], [6.871, 1.742, 11.369], [4.795, 8.093, 11.358], [1.037, 5.897, 17.086], [4.768, 5.672, 12.838], [7.397, 5.606, 15.193], [9.229, 6.415, 12.119], [0.111, 8.339, 18.329], [7.168, 2.102, 18.756], [9.31, 9.54, 16.902], [3.631, 5.915, 18.212], [2.737, 10.036, 15.91], [9.257, 5.448, 16.538]]}, "structure_after_r2SCAN": {"cell_angstrom": [10.5, 10.5, 29.0], "elements": "Si O Si Si Si O O O O Si O O Si O O O O O Si O O Si O O Si Si O Si O Si O O O O Si O O Si O Si O O O Si Si O Si Si Si O Si O O O Si O O O O O O O O Si O O O O O Si O O O Hf Hf Hf Hf Hf Hf O Hf O Hf O O O O O Hf Hf O O O O Hf O O O Hf O O O O O Hf O O O O Hf Hf Hf Hf O O O O O O O O Hf O Hf O O O Hf O O O O Hf O O O O Hf O Hf O O Hf O Sm O O La O O O O La O O O O Sm O La Sm O La Sm", "tags": "11110110001110111110001100100110001001000111100100111100011001000011011112122121111121212221122221111212121121221211221111211221112211222222122211111111111111111111", "positions_angstrom": [[0.462, 2.414, 15.321], [0.03, 0.174, 18.142], [5.632, 4.944, 11.543], [2.632, 7.873, 9.167], [8.864, 7.868, 6.162], [0.703, 10.08, 11.098], [1.962, 7.778, 10.65], [5.533, 2.681, 6.499], [7.373, 4.471, 5.859], [2.384, 2.802, 8.714], [2.539, 9.142, 12.921], [9.116, 3.787, 10.058], [6.97, 6.858, 15.186], [10.433, 10.126, 8.39], [5.168, -0.023, 10.293], [9.024, 0.96, 9.793], [6.925, 7.792, 13.856], [3.197, 1.597, 9.491], [7.983, 7.508, 9.24], [9.747, 3.645, 5.21], [7.304, 3.575, 8.303], [9.928, 2.061, 5.59], [0.618, 3.21, 19.058], [6.721, 9.602, 11.956], [4.35, 5.27, 8.619], [6.373, 3.944, 7.009], [3.216, 9.392, 9.053], [0.784, 9.171, 7.378], [3.167, 4.187, 8.5], [1.435, 8.797, 11.822], [0.31, 4.876, 11.631], [6.188, 0.344, 5.48], [8.029, 0.079, 7.326], [1.421, 7.861, 8.063], [0.108, 3.592, 10.748], [2.064, 2.247, 7.251], [4.922, 0.519, 7.833], [8.931, 1.133, 13.818], [10.311, 8.581, 6.241], [8.949, 4.845, 5.992], [3.718, 6.763, 8.698], [0.285, 7.975, 12.716], [0.098, 2.155, 11.523], [8.468, 4.573, 8.82], [4.044, 0.25, 9.149], [1.906, 10.106, 6.694], [2.13, 1.106, 6.118], [10.056, 0.692, 11.137], [5.07, 1.144, 6.333], [5.334, 5.141, 7.35], [5.796, 8.977, 10.783], [5.713, 3.315, 11.751], [9.092, 7.72, 10.359], [7.698, 5.9, 9.233], [7.746, 10.481, 5.72], [3.649, 1.097, 5.534], [9.071, 6.394, 5.486], [5.102, 5.09, 10.022], [8.172, 2.496, 13.489], [9.815, 1.931, 7.219], [0.899, 1.515, 5.119], [2.151, 6.847, 14.35], [9.45, 4.824, 7.549], [9.256, 0.728, 8.158], [8.181, 7.773, 7.646], [7.981, 8.925, 5.28], [7.101, 5.501, 11.844], [8.994, 0.353, 12.333], [8.751, 1.072, 5.003], [0.607, 7.495, 14.273], [6.652, 8.4, 9.55], [1.077, 3.242, 9.503], [8.168, 0.055, 14.831], [6.973, 8.641, 23.424], [5.012, 7.04, 17.72], [8.723, 6.057, 22.325], [5.22, 0.806, 22.322], [3.514, 4.535, 19.83], [5.221, 6.055, 22.326], [4.694, 9.44, 14.711], [9.595, 3.575, 20.107], [3.109, 0.234, 17.921], [1.578, 1.626, 18.31], [3.068, 7.887, 17.137], [1.72, 9.936, 23.793], [8.263, 3.88, 18.55], [-0.024, 4.649, 21.846], [1.891, 5.754, 20.098], [-0.028, 8.644, 23.425], [1.721, 6.056, 22.329], [-0.032, 9.898, 21.841], [2.022, 8.486, 19.746], [5.477, 3.559, 19.326], [3.47, 9.893, 21.838], [-0.028, 3.392, 23.427], [6.973, 1.918, 22.035], [1.719, 2.242, 23.85], [5.05, 5.881, 20.254], [6.895, 5.234, 19.505], [3.159, 3.01, 18.456], [8.755, 5.559, 20.296], [8.723, 7.493, 23.852], [9.744, 3.043, 16.142], [5.221, 9.934, 23.795], [6.896, 9.023, 19.727], [-0.027, 7.174, 22.034], [1.729, 0.616, 20.172], [5.436, 7.062, 15.753], [8.72, 9.935, 23.799], [3.564, 9.915, 19.679], [8.723, 0.806, 22.324], [3.472, 8.642, 23.423], [0.192, 9.426, 19.712], [1.721, 7.496, 23.853], [5.34, 0.412, 20.15], [8.818, 8.948, 20.074], [6.974, 9.892, 21.839], [3.471, 7.168, 22.037], [4.857, 8.534, 19.118], [6.896, 7.184, 18.87], [1.58, 1.66, 16.253], [6.424, 9.886, 13.935], [-0.029, 1.926, 22.032], [4.711, 3.763, 17.283], [6.096, 5.252, 17.542], [6.973, 7.168, 22.036], [8.719, 4.684, 23.796], [1.748, 6.927, 18.362], [5.915, 2.468, 16.532], [10.143, 6.222, 14.489], [5.222, 2.242, 23.849], [3.468, 4.641, 21.843], [2.051, 5.078, 15.316], [8.094, 7.373, 16.244], [6.969, 4.642, 21.841], [3.471, 1.919, 22.035], [5.22, 4.683, 23.799], [3.47, 3.39, 23.426], [8.723, 2.243, 23.852], [1.719, 0.808, 22.321], [8.732, 1.769, 20.255], [5.222, 7.493, 23.849], [6.972, 3.39, 23.424], [1.721, 4.685, 23.806], [4.218, 7.485, 13.383], [7.312, 9.997, 18.066], [1.224, 3.564, 14.469], [6.015, 3.434, 14.178], [3.865, 4.35, 15.55], [5.901, 1.181, 13.375], [0.501, 8.723, 15.311], [-0.046, 1.212, 14.343], [6.878, 1.546, 11.284], [4.714, 7.976, 11.312], [1.005, 5.539, 16.916], [4.674, 5.361, 12.794], [7.381, 5.294, 14.946], [9.118, 6.274, 12.126], [0.022, 7.933, 18.2], [6.969, 1.746, 18.662], [9.184, 9.262, 16.775], [3.583, 5.611, 18.09], [2.666, 9.826, 15.736], [9.132, 5.14, 16.532]]}, "notes_on_the_results": {"known_limit": "Where our DFT code holds a lanthanide's 4f shell in the core, it uses pslibrary's PAW files with an added f projector. That projector was set by agreement with VASP, so a repeat in VASP isn't wholly independent. "}, "run_times": ["melt and quench of 2 cells with the learned potential PET-MAD, 64 runs (164 atoms): 2,513 to 6,662 s each on 4 vCPUs (AMD EPYC, Intel Xeon).", "r²SCAN relaxation in our DFT code, 128 runs (164 atoms): 166 to 1,082 s each on 16 vCPUs (AMD EPYC, Intel Xeon).", "HSE06 single point in our DFT code, 4 runs (164 atoms): 564 to 1,004 s each on 16 vCPUs (AMD EPYC, Intel Xeon)."]}